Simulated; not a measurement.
{"formula": "Rh5Pt4", "space_group": "I4/mmm", "property": "plasma frequency and Fermi velocity", "method": {"name": "r²SCAN", "program": "The DFT code and BoltzTraP2 26.3.1", "known_error": "In our tests on 28 metals, its plasma frequencies missed the measured ones by 13% in the median and were mostly too high, most of all in the magnets Fe and FeSn, at 1.7 and 2.6 times the measured."}, "notes": ["BoltzTraP2 interpolated the bands from 15378 irreducible k-points. The sums over the Fermi surface are at 300 K, without spin–orbit coupling. The plasma frequency is Drude's, unscreened. All electrons are taken to have one mean free path λ, which isn't calculated. Correlations that make electrons heavier are left out."], "structure": {"cell": {"a": 8.202, "c": 3.856}, "sites": [["Rh", "2a", 0, 0, 0], ["Rh", "8i", 0.3378, 0, 0], ["Pt", "8h", 0.3333, 0.3333, 0]], "relaxed_in": "r²SCAN", "starting_structure": "a calculated one from the Alexandria database"}, "values": {"plasma_frequency_eV": 7.43, "rms_fermi_velocity_1e5_m_per_s": 4.28, "resistivity_times_mean_free_path_1e-16_ohm_m2": 4.1, "lowest_plasma_frequency_eV": 7.4, "highest_plasma_frequency_eV": 7.47, "resistivity_times_mean_free_path_along_best_axis_1e-16_ohm_m2": 3.96, "resistivity_times_mean_free_path_along_worst_axis_1e-16_ohm_m2": 4.18}, "ground_state": {"method": "r²SCAN", "program": "dft", "energy_above_hull_meV_per_atom": 5, "magnetic_order": "none"}, "notes_on_the_results": {"notes": ["The plasma frequency is 7.40 eV in the ab plane and 7.47 along c, with a root mean square of 7.43. On their own k-mesh, these sums have 1.66 states per eV and atom at the Fermi level.", "The resistivity times λ is 4.18 × 10⁻¹⁶ Ω m² in the ab plane and 3.96 along c, with a harmonic mean of 4.10."]}, "run_times": {"this_property": ["r²SCAN single point with band energies, 2 runs (9 atoms, 320 k-points): 21 s (bands at 78 k-points) and 34 s (bands at 159 k-points) on 4 vCPUs (AMD EPYC).", "r²SCAN single point with band energies, 34 runs (9 atoms, 320 k-points): from 9 s (bands at 320 k-points) to 37 s (bands at 961 k-points) on 16 vCPUs, summing to 11 min.", "BoltzTraP2, band interpolation and Boltzmann transport, 5 runs (9 atoms, 12 bands): from 18 s (78 irreducible k-points) to 98 s (2,418 irreducible k-points) on 4 vCPUs (AMD EPYC), summing to 3.1 min.", "BoltzTraP2, band interpolation and Boltzmann transport, 2 runs (9 atoms, 12 bands): 3.6 min (7,017 irreducible k-points) and 24 min (15,378 irreducible k-points) on 32 vCPUs (Intel Xeon).", "Together these used 18 vCPU-hours."]}}